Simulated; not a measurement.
{"formula": "PuWN3", "space_group": "R3c", "property": "electric field gradients and quadrupole couplings", "method": {"name": "r²SCAN", "program": "dft", "known_error": "In our tests on 74 crystals, none a known magnet or with a U, 83 quadrupole couplings lay typically 10% from the measured ones, but small ones can be far off, and in four salts with nearly degenerate d orbitals Fe's Mössbauer splittings were mostly 1.6 to 3 times too large."}, "notes": ["The gradients are for atoms at rest. Vzz is the tensor's principal value of largest size. A coupling is the size of eQVzz/h, for the isotope's tabulated quadrupole moment Q (Stone, IAEA, INDC(NDS)-0833, 2021).", "Spin–orbit coupling is left out, which can move the gradients at and beside Pu and W. In our tests it moved some heavy elements' by next to nothing, and Bi's in Bi₂Se₃ by over half.", "We haven't compared a gradient at W with measurement, so the known error doesn't cover it.", "The remaining notes are on the crystal's structure and ground state.", "A partly filled 5f shell has several states in r²SCAN, and a calculation can end in one that is up to 0.1 eV per atom above the lowest, with another gap and another ranking of the magnetic orders. In our tests, r²SCAN's volumes for metals with moments on plutonium ran from 6% too small to 10% too large.", "The ground state's moments on plutonium are the spins alone, without the orbital moments that spin–orbit coupling brings. The real moments on plutonium, and their order, may be quite different, and in many such metals they vanish.", "DFT can miss strong correlation in the 5f bands of plutonium, so the real states at the Fermi level may be quite different.", "r²SCAN can give a metal moments that are too large, or that the real one lacks, and can choose the wrong order."], "caution": "Some of these results are doubtful; see the notes after them.", "values": {"sites": {"Pu": {"Vzz_1e21_V_per_m2": null}, "W": {"Vzz_1e21_V_per_m2": 16.4, "asymmetry": 0.27}, "N": {"Vzz_1e21_V_per_m2": -2.69, "asymmetry": 0.15, "isotope": "14N", "quadrupole_coupling_size_MHz": 1.33, "highest_NQR_line_MHz": 1.05}}}, "structure": {"cell": {"a": 5.603, "c": 13.834}, "sites": [["Pu", "6a", 0, 0, 0], ["W", "6a", 0, 0, 0.2404], ["N", "18b", 0.1013, 0.3377, 0.3042]], "relaxed_in": "r²SCAN", "starting_structure": "a calculated one, made by putting other elements into a structure from the Materials Project or the Crystallography Open Database and relaxing it with the learned potential PET-OMat"}, "ground_state": {"method": "r²SCAN", "program": "dft", "energy_above_hull_meV_per_atom": 19, "magnetic_order": "ferromagnetic", "kind_of_order_is_decided_in_this_method": false}, "notes_on_the_results": {"notes": ["In 10²¹ V/m², Vzz comes out as −12.5 (asymmetry 0.60) at Pu. That isn't given as a value, since the f shell may be partly filled, and this calculation can't be relied on for which of its orbitals are filled.", "Among the atoms of N, Vzz lies along 6 different directions.", "By Löwdin's projections, N's p orbital along the axis of Vzz holds 1.41 electrons, and the two across it 1.34 each on average. These counts move charge from anions to cations, so they compare only between sites with like neighbours, and to about 0.03 electron. In our tests an imbalance of under 0.2 electron followed the gradient poorly.", "At W, a coarser mesh of k-points may change the gradient by up to a quarter, or by 0.04 × 10²¹ V/m² where it is small.", "The gradients are those of the magnetic state, whose order, uneven filling of the orbitals or slight distortion can give a site a gradient or an asymmetry that the structure's symmetry forbids. Where it makes a site's atoms differ, the largest is given. Vzz runs from −2.69 to +1.28 at N. An NQR line leaves out the hyperfine field of that order, which would split it.", "The remaining notes are on the crystal's structure and ground state.", "The crystal lies 19 meV per atom above another structure of this formula, one from Alexandria in space group Ama2.", "The magnetic order is undecided, since an order that lay near or below parallel spins in rougher runs has no final run on this structure.", "A distortion to a lower symmetry strains the crystal by up to 2.8% and shifts atoms by up to 0.09 Å, which is averaged out in the structure that is given.", "The ground state's bands, in r²SCAN, touch or overlap only slightly, and that functional can close a real gap.", "Spin–orbit coupling takes the ground state's density of states at the Fermi level from 0.04 to 0.00 per eV per atom."]}, "run_times": {"this_property": ["r²SCAN single point with electric field gradients, 2 runs (20 atoms, spin-polarised): 1.9 min (360 k-points) and 5.7 min (756 k-points) on 16 vCPUs.", "r²SCAN single point (20 atoms, 360 k-points, spin-polarised): 2.8 min on 16 vCPUs (AMD EPYC).", "Together these used 2.8 vCPU-hours."]}}